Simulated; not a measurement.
{"formula": "Ca6IrAu2", "space_group": "P2_1/c", "property": "Mössbauer parameters", "of": {"nucleus": "197Au"}, "method": {"name": "r²SCAN", "program": "dft", "known_error": "Those of linear gold(I) were 11 to 38% too small, and those of square-planar gold(III) up to 1.9 mm/s off, most of all where the measured one is near zero."}, "notes": ["Spin–orbit coupling is left out, which can move the gradients at and beside Ir and Au. In our tests it moved some heavy elements' by next to nothing, and Bi's in Bi₂Se₃ by over half.", "Where the asymmetry is near 1, the signs and Vzz's axis say little.", "The line was fitted to shifts from −1.47 to +2.45 mm/s, so one outside that range may be further off."], "structure": {"cell": {"a": 6.927, "b": 7.832, "c": 12.154, "beta": 124.48}, "sites": [["Ca", "4e", 0.0941, 0.1871, 0.4363], ["Ca", "4e", 0.2666, 0.6657, 0.4342], ["Ca", "4e", 0.3955, 0.0392, 0.251], ["Ir", "2a", 0, 0, 0], ["Au", "4e", 0.1928, 0.1178, 0.7402]], "relaxed_in": "r²SCAN", "starting_structure": "a calculated one from the Alexandria database"}, "values": {"sites": {"Au": {"isomer_shift_mm_per_s": null, "quadrupole_splitting_mm_per_s": 0.94, "Vzz_1e21_V_per_m2": 8.02, "asymmetry": 0.84, "Vzz_axis": "towards a neighbouring Ca"}}}, "ground_state": {"method": "r²SCAN", "program": "dft", "energy_above_hull_meV_per_atom": 56, "magnetic_order": "none"}, "notes_on_the_results": {"notes": ["The parameters are for atoms at rest. Velocities are for the γ ray of 77.3 keV. The splitting has the sign of eQVzz, for the ground level's tabulated quadrupole moment Q of +547 mb (Stone, IAEA, INDC(NDS)-0833, 2021).", "At Au the isomer shift comes out as +7.04 mm/s.", "By Löwdin's projections in the DFT code, Au's d orbitals hold 9.72 electrons, and dxy + dx²−y² − (dxz + dyz)/2 − dz² is +0.01, with z along the axis of Vzz. These counts move charge from anions to cations, so they compare only between sites with like neighbours, and to about 0.03 electron. A positive imbalance makes Vzz more positive, but uneven p orbitals, which aren't counted, often outweigh it.", "The isomer shift is against a source in Pt, from the density at the nucleus by a straight line that is fitted to the measured shifts of 12 sites. It misses those by nearly a fifth of their range, so the shift isn't given as a value."]}, "run_times": {"this_property": ["r²SCAN single point with electric field gradients (18 atoms, 350 k-points): 1.7 min on 16 vCPUs (Intel Xeon).", "r²SCAN single point with electric field gradients on a coarser k-mesh as a check (18 atoms, 168 k-points): 78 s on 4 vCPUs (Intel Xeon).", "r²SCAN single point (18 atoms, 168 k-points): 46 s on 16 vCPUs (Intel Xeon).", "Together these used 45 vCPU-minutes."]}}